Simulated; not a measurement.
{"formula": "ZnIn4Sn", "space_group": "P2_1/c", "property": "Bader charges", "method": {"name": "r²SCAN, with Bader's analysis of the density", "program": "our DFT code", "known_error": "In our tests on over 100 crystals, our DFT code's and VASP's mean charges of an element differed by 0.01 e in the median, and by about 0.3 e at most, in perchlorates, where our DFT code's match a calculation with all the electrons."}, "notes": ["A Bader charge is not an oxidation state: in a salt it's usually smaller, and in an alloy it also counts how the atoms share the space.", "Our own script averages the atoms' charges, and gives any maximum of the density on a bond between two like atoms of a non-metal or metalloid to those atoms.", "Electrons between the atoms, as in an electride, count as an atom's unless the density has a maximum there.", "The values leave out spin–orbit coupling.", "The remaining notes are on the crystal's structure and ground state.", "r²SCAN puts grey tin, the reference for Sn, about 0.1 eV per atom too far below white tin, the metal (against the real difference in Mehl et al., arXiv:2010.07168). So a metal's formation energy can be about 0.1 eV too high for each Sn atom, as our fit to measured intermetallics also finds, with a wide scatter. That changes its energy above the hull only where elemental Sn is a competing phase."], "caution": "The crystal's structure or ground state is in some doubt; see the notes after the results.", "values": {"mean_charges_e": {"Zn": -0.18, "In": 0.1, "Sn": -0.21}, "mean_basin_volumes_Å3": {"Zn": 18.1, "In": 26.2, "Sn": 29.7}}, "structure": {"cell": {"a": 4.329, "b": 8.806, "c": 16.067, "beta": 94.03}, "sites": [["Zn", "4e", 0.2358, 0.0794, 0.4783], ["In", "4e", 0.1181, 0.2741, 0.7312], ["In", "4e", 0.1963, 0.1054, 0.9468], ["In", "4e", 0.2667, 0.741, 0.9294], ["In", "4e", 0.3016, 0.5552, 0.1452], ["Sn", "4e", 0.3633, 0.5802, 0.6875]], "relaxed_in": "r²SCAN", "starting_structure": "a calculated one from the Alexandria database"}, "ground_state": {"method": "r²SCAN", "program": "our DFT code", "energy_above_hull_meV_per_atom": 62, "magnetic_order": "none"}, "notes_on_the_results": {"notes": ["The remaining notes are on the crystal's structure and ground state.", "The crystal's relaxation moved far from the starting structure.", "Started from a learned potential's guess instead, DFT relaxes the crystal into another form, with space group P2_1/c and 25.31 Å³ per atom, which is 3 meV per atom lower."]}, "run_times": {"this_property": ["Our DFT code, r²SCAN single point with Bader charges (24 atoms, 150 k-points): 45 s on 16 vCPUs (Intel Xeon)."]}}